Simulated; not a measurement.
{"formula": "CsLiSeO4", "space_group": "P31c", "property": "phonon spectrum", "method": {"name": "harmonic phonons by finite displacements in r²SCAN", "program": "The DFT code for the forces and phonopy 4.13 for the interpolation, with our own scripts for the force constants and sums", "known_error": "In our tests of r²SCAN on insulators without moments, the highest optical frequency at Γ, without any longitudinal shift, was typically 1.3% from the measured one (91 crystals) and the entropy at 298 K 1.2% (62), with nine in ten within about 6 and 4%, but one soft polar mode was 30% too low."}, "notes": ["The force constants are from frozen waves at 4 distinct wavevectors, on a superlattice that is at least 11 Å across.", "The LO–TO splitting is from Born charges and ε∞ found by perturbation theory with r²SCAN.", "The sums over the modes are given whether or not the crystal survives to each temperature, and leave out anharmonicity and thermal expansion.", "An instability between the calculated wavevectors could be missed, as could a weak one to a uniform strain.", "The Debye temperature is that of a Debye spectrum with the same mean frequency, and can lie far from the usual one, which rests on the sound waves.", "The dispersion's lines are in the reciprocal axes of the conventional cell, and run from Γ up to the wave that doubles the primitive cell. A point with * is interpolated, which is least sure for the lowest branches, and can make a real mode imaginary. At ζ = 0 the longitudinal modes have their shift for that direction.", "The remaining notes are on the crystal's structure and ground state.", "The gap in r²SCAN is typically 20 to 30% too narrow, by our tests."], "values": {"has_imaginary_modes": false, "highest_frequency_cm-1": 924, "optical_frequencies_at_gamma_cm-1": [48, 48, 59, 59, 72, 72, 73, 83, 92, 92, 123, 123, 127, 175, 177, 314, 314, 320, 323, 323, 342, 373, 373, 375, 375, 407, 433, 449, 449, 453, 453, 862, 870, 872, 872, 873, 873, 877, 924], "frequencies_at_zone_boundary_cm-1": {"A": [36, 36, 36, 36, 61, 61, 68, 68, 68, 68, 107, 107, 107, 107, 107, 107, 176, 176, 319, 319, 319, 319, 364, 364, 374, 374, 374, 374, 426, 426, 451, 451, 451, 451, 869, 869, 873, 873, 873, 873, 924, 924], "M": [41, 51, 54, 55, 60, 63, 79, 82, 86, 92, 96, 108, 112, 119, 121, 125, 143, 147, 309, 310, 314, 320, 332, 336, 366, 367, 376, 399, 405, 423, 456, 457, 470, 482, 867, 870, 876, 876, 878, 886, 909, 922], "L": [46, 46, 53, 53, 60, 60, 74, 74, 87, 87, 104, 104, 117, 117, 126, 126, 146, 146, 306, 306, 319, 319, 336, 336, 367, 367, 387, 387, 414, 414, 458, 458, 475, 475, 868, 868, 876, 876, 880, 880, 917, 917]}, "dispersion_cm-1": {"(ζ, 0, 0)": {"ζ = 0": [0, 0, 0, 48, 48, 59, 59, 72, 72, 73, 83, 92, 106, 123, 124, 127, 175, 177, 314, 315, 320, 323, 327, 342, 373, 375, 375, 402, 407, 433, 449, 452, 453, 483, 862, 870, 872, 873, 873, 877, 922, 924], "ζ = 1/4*": [25, 36, 49, 56, 58, 61, 71, 78, 82, 84, 89, 96, 97, 117, 123, 124, 164, 166, 313, 314, 317, 322, 327, 339, 368, 370, 387, 390, 410, 420, 455, 455, 462, 485, 865, 869, 874, 876, 877, 880, 917, 922], "ζ = 1/2": [41, 51, 54, 55, 60, 63, 79, 82, 86, 92, 96, 108, 112, 119, 121, 125, 143, 147, 309, 310, 314, 320, 332, 336, 366, 367, 376, 399, 405, 423, 456, 457, 470, 482, 867, 870, 876, 876, 878, 886, 909, 922]}, "(ζ, ζ, 0)": {"ζ = 0": [0, 0, 0, 48, 48, 59, 59, 72, 72, 73, 83, 92, 106, 123, 124, 127, 175, 177, 314, 315, 320, 323, 327, 342, 373, 375, 375, 402, 407, 433, 449, 452, 453, 483, 862, 870, 872, 873, 873, 877, 922, 924], "ζ = 1/3*": [48, 48, 51, 59, 62, 62, 75, 93, 93, 101, 102, 108, 108, 117, 117, 126, 135, 135, 309, 309, 313, 322, 337, 337, 360, 363, 393, 393, 421, 421, 435, 435, 481, 494, 869, 869, 877, 878, 878, 889, 912, 912], "ζ = 1/2": [41, 51, 54, 55, 60, 63, 79, 82, 86, 92, 96, 108, 112, 119, 121, 125, 143, 147, 309, 310, 314, 320, 332, 336, 366, 367, 376, 399, 405, 423, 456, 457, 470, 482, 867, 870, 876, 876, 878, 886, 909, 922]}, "(0, 0, ζ)": {"ζ = 0": [0, 0, 0, 48, 48, 59, 59, 72, 72, 73, 92, 92, 98, 123, 123, 127, 175, 178, 314, 314, 323, 323, 342, 373, 373, 375, 375, 390, 413, 433, 449, 449, 453, 453, 868, 870, 872, 872, 873, 873, 924, 924], "ζ = 1/4*": [20, 20, 35, 46, 46, 60, 60, 71, 72, 72, 96, 96, 100, 118, 118, 120, 175, 177, 316, 316, 322, 322, 349, 373, 373, 374, 374, 381, 418, 431, 450, 450, 453, 453, 868, 869, 873, 873, 873, 873, 924, 924], "ζ = 1/2": [36, 36, 36, 36, 61, 61, 68, 68, 68, 68, 107, 107, 107, 107, 107, 107, 176, 176, 319, 319, 319, 319, 364, 364, 374, 374, 374, 374, 426, 426, 451, 451, 451, 451, 869, 869, 873, 873, 873, 873, 924, 924]}}, "density_of_states": {"bin_width_cm-1": 50, "percent_of_modes": [6, 21, 13, 3, 0, 0, 14, 10, 6, 8, 0, 0, 0, 0, 0, 0, 0, 14, 5]}, "mean_frequency_cm-1": 353, "mean_frequency_by_element_cm-1": {"Cs": 64, "Li": 385, "Se": 333, "O": 422}, "debye_temperature_of_the_mean_frequency_K": 677, "widest_gap_cm-1": 368, "branch_groups": [{"branches": 16, "range_cm-1": [0, 128], "kinetic_energy_percent": {"O": 42, "Cs": 37, "Se": 20}}, {"branches": 2, "range_cm-1": [135, 178], "kinetic_energy_percent": {"O": 87}}, {"branches": 16, "range_cm-1": [305, 494], "kinetic_energy_percent": {"O": 55, "Li": 36}}, {"branches": 6, "range_cm-1": [862, 889], "kinetic_energy_percent": {"O": 86, "Se": 14}}, {"branches": 2, "range_cm-1": [909, 924], "kinetic_energy_percent": {"O": 79, "Se": 20}}], "zero_point_energy_meV_per_atom": 65.6, "vibrational_free_energy_meV_per_atom": {"50 K": 65, "100 K": 61, "200 K": 46, "298 K": 23, "600 K": -84, "1000 K": -280}, "vibrational_entropy_J_per_K_mol_atoms": {"50 K": 4.2, "100 K": 10.1, "200 K": 19.2, "298 K": 26.1, "600 K": 40.9, "1000 K": 52.9}, "isochoric_heat_capacity_J_per_K_mol_atoms": {"50 K": 6.5, "100 K": 10.5, "200 K": 15.9, "298 K": 18.9, "600 K": 22.8, "1000 K": 24.1}, "isochoric_specific_heat_at_298_K_J_per_g_K": 0.469, "mean_on_site_force_constant_N_per_m": {"Cs": 38, "Li": 64, "Se": 976, "O": 260}, "rms_displacement_along_one_axis_at_298_K_Å": {"Cs": 0.142, "Li": 0.136, "Se": 0.108, "O": 0.161}, "rms_displacement_along_one_axis_at_0_K_Å": {"Cs": 0.048, "Li": 0.085, "Se": 0.041, "O": 0.074}, "rms_displacement_by_axis_at_298_K_Å": {"Cs": {"c": 0.135, "perpendicular to c": 0.145}, "Li": {"c": 0.133, "perpendicular to c": 0.138}, "Se": {"c": 0.099, "perpendicular to c": 0.111}, "O": {"c": 0.167, "perpendicular to c": 0.158}}}, "structure": {"cell": {"a": 5.565, "c": 9.365}, "sites": [["Cs", "2a", 0, 0, 0], ["Li", "2b", "1/3", "2/3", 0.1808], ["Se", "2b", "1/3", "2/3", 0.7941], ["O", "2b", "1/3", "2/3", 0.9697], ["O", "6c", 0.0347, 0.411, 0.7374]], "relaxed_in": "r²SCAN", "starting_structure": "a calculated one, made by putting other elements into a structure from the Materials Project or the Crystallography Open Database and relaxing it with the learned potential PET-OMat"}, "ground_state": {"method": "r²SCAN", "program": "dft", "energy_above_hull_meV_per_atom": 0, "magnetic_order": "none"}, "notes_on_the_results": {"notes": ["The optical frequencies at Γ are without the shift of the longitudinal modes, which takes none above the highest.", "The zone's boundary is listed only where a wave doubles the cell. The softest mode there has 48% of its kinetic energy on Cs, 25% on O and 25% on Se, and moves the atoms mostly perpendicular to c. O moves furthest."]}, "run_times": {"this_property": ["r²SCAN single point, 15 runs (14 atoms, 4×4×4 k-mesh): 20 to 46 s each on 4 vCPUs (Intel Xeon), summing to 8.8 min.", "r²SCAN single point, 49 runs (28 atoms, 32 k-points): 9 to 28 s each on 16 vCPUs, summing to 15 min.", "r²SCAN DFPT permittivity and Born charges with their ground state (14 atoms, 48 k-points, further k-points of its own for the field's response): 21 s on 16 vCPUs (Intel Xeon).", "phonopy, phonon spectrum and thermal properties from given force constants (14 atoms): 3 s on 4 vCPUs (AMD EPYC).", "phonopy, phonon density of states from given force constants (14 atoms): 2 s on 4 vCPUs (AMD EPYC).", "phonopy, phonon dispersion from given force constants (14 atoms): 2 s on 4 vCPUs (AMD EPYC).", "Together these used 4.7 vCPU-hours."]}}